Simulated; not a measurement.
{"material": "amorphous Zn₅₅Al₂₆In₁₃Si₆ oxide", "family": "amorphous oxide semiconductors", "design": {"base": "Zn", "second": "Si", "second_percent": 6, "third": "In", "third_percent": 13, "fourth": "Al", "fourth_percent": 26}, "nominal_atomic_percent": {"Al": 11.53, "In": 5.76, "O": 55.65, "Si": 2.66, "Zn": 24.39}, "method": "One cell of this glass, which learned potentials quenched from the melt and DFT then relaxed. One cell's values scatter about the glass's. Springs kept the hot anions from pairing. So fast a quench leaves more disorder than a real glass has, and the composition may really crystallise or unmix. VASP then calculated the cells in r²SCAN+rVV10 at one k-point, without spin. A cell counts as relaxed if no force is over 0.15 eV/Å. A learned potential proposes how the ions follow a strain or a field, and directions in which it slides are pinned. That can leave one cell's modulus a fifth too high. The moduli are Voigt's averages, an upper bound. Neighbours are counted within 1.32 times the cation's usual distance to its three nearest anions, and their means are over the cations. The mean bond length averages each kind of bond's median. The formation energy is from the elements' crystals and molecules, whose runs had their own cutoff and k-meshes, with no correction. The electrons' responses are plain r²SCAN's. The spectrum is of independent electrons on a finer mesh, with the empty bands raised by HSE06's shift. Tauc's line is fitted where α is 30,000 to 200,000 per cm, and no gap is given where it ends well below the cells' lowest transitions. The index is at 633 nm, from ε∞ in a finite field, with that spectrum's dispersion.", "check_against_measurements": {"summary": "Against measurements on dense films and bulk glasses of oxides and oxynitrides, this method's mean error, and its root-mean-square error in a change, were: density 1% low and 5% (45 cases); Young's modulus 18% low and 21% (29 cases); index 1% high and 3% (34 cases); dielectric constant κ 3% low and 37% (76 cases); Tauc gap 13% low and 23% (31 cases, and 1 with no value). Over amorphous materials of all sorts, they were 1% high and 2% for 50 bond lengths, and 1% high and 13% for 53 coordination numbers. No formation energy or thermal conductivity was compared.", "properties": {"density": {"bar": "met", "least_change_taken_as_resolved": "12%"}, "Young's modulus": {"bar": "missed, with an error in a change of 21% (23% among films), against a bar of 11% and 64% for predicting no change", "least_change_taken_as_resolved": "26%"}, "refractive index": {"bar": "missed, with an error in a change of 4.1% among films, against a bar of 3.5% and 19% for predicting no change", "least_change_taken_as_resolved": "7%"}, "dielectric constant κ": {"bar": "missed, with an error in a change of 37% (45% among films), against a bar of 15% and 90% for predicting no change", "least_change_taken_as_resolved": "57%"}, "mean bond length": {"bar": "missed, with an error in a change of 2.7% among films, against a bar of 2% and 22% for predicting no change", "least_change_taken_as_resolved": "4%"}, "mean coordination number": {"bar": "missed, with an error in a change of 13% (15% among films), against a bar of 10% and 69% for predicting no change", "least_change_taken_as_resolved": "17%"}}}, "atoms_in_the_cell": {"Al": 11, "In": 5, "O": 54, "Si": 3, "Zn": 24}, "density_g_per_cm3": 4.86, "youngs_modulus_gpa": 104.114, "mean_coordination": 4.395, "mean_bond_length_angstrom": 1.93, "formation_energy_ev_per_atom": -2.188, "static_dielectric_constant": 12.512, "refractive_index": 1.875, "bulk_modulus_gpa": 81.017, "shear_modulus_gpa": 40.486, "electronic_dielectric_constant": 3.399, "hse06_gap_between_levels_at_gamma_ev": 3.194, "failures": [], "structure_from_the_learned_potential": {"cubic_cell_side_angstrom": 10.548, "positions_angstrom": {"Al": [[0.562, 4.402, 5.988], [2.882, 6.123, 3.67], [3.086, 6.838, 6.805], [0.559, 7.322, 9.125], [1.481, 3.848, 2.227], [9.388, 4.425, 8.583], [10.508, 9.538, 0.283], [10.354, 6.332, 3.483], [10.362, 10.132, 4.773], [2.923, 3.095, 4.778], [9.592, 1.584, 9.479]], "In": [[7.941, 7.548, 1.273], [5.683, 9.004, 6.319], [4.703, 7.406, 9.122], [4.257, 1.796, 7.926], [2.147, 0.689, 2.529]], "O": [[8.131, 5.634, 0.556], [10.186, 0.282, 6.355], [9.956, 0.74, 0.407], [4.975, 6.051, 0.199], [0.142, 5.412, 9.242], [1.819, 8.116, 6.384], [6.168, 2.836, 7.979], [0.702, 9.29, 9.109], [3.469, 0.888, 9.771], [3.855, 8.854, 10.407], [8.476, 0.504, 8.523], [1.305, 9.672, 1.44], [2.291, 6.949, 8.821], [7.453, 1.728, 5.192], [6.558, 0.49, 2.921], [3.999, 0.092, 1.729], [0.821, 2.271, 2.513], [4.4, 5.873, 7.698], [5.522, 0.458, 6.869], [9.793, 3.801, 6.986], [5.885, 3.36, 0.513], [2.599, 4.389, 3.56], [3.513, 1.707, 3.903], [2.423, 3.677, 0.785], [1.411, 7.054, 3.687], [1.354, 2.935, 5.523], [7.264, 9.662, 4.954], [5.92, 0.195, 10.541], [10.046, 5.506, 5.052], [6.854, 7.216, 5.893], [8.746, 9.024, 0.183], [1.497, 10.305, 4.287], [7.828, 5.167, 8.12], [3.523, 6.913, 2.189], [7.95, 2.7, 2.176], [8.783, 7.005, 3.054], [9.716, 7.6, 7.878], [9.192, 0.363, 3.64], [0.227, 5.077, 2.266], [3.341, 3.492, 8.882], [5.784, 5.581, 2.739], [8.829, 3.148, 9.649], [4.006, 8.419, 7.402], [0.595, 1.989, 8.773], [9.942, 8.449, 4.945], [3.839, 6.49, 5.079], [4.212, 3.17, 5.975], [0.412, 7.499, 0.37], [5.937, 8.038, 1.824], [2.675, 0.651, 7.023], [1.757, 5.471, 6.654], [6.557, 4.427, 5.38], [6.578, 8.337, 8.558], [4.262, 9.284, 4.569]], "Si": [[4.316, 10.406, 0.151], [5.074, 6.635, 1.718], [7.631, 0.479, 4.144]], "Zn": [[2.041, 2.342, 9.94], [5.798, 2.624, 5.037], [5.737, 6.051, 4.732], [0.923, 1.595, 6.908], [7.77, 7.045, 7.787], [7.263, 1.318, 7.195], [8.288, 4.528, 6.008], [6.536, 1.647, 1.312], [7.337, 9.801, 9.607], [2.243, 4.998, 8.557], [2.321, 9.453, 7.865], [5.419, 4.445, 7.097], [9.562, 1.735, 2.086], [9.794, 9.629, 7.757], [3.454, 0.359, 5.3], [6.958, 3.753, 9.508], [8.135, 7.95, 4.629], [2.336, 8.584, 4.576], [10.092, 5.635, 0.573], [7.211, 4.392, 1.766], [4.181, 4.099, 0.085], [2.283, 8.068, 0.992], [5.214, 9.644, 2.935], [0.147, 7.196, 6.195]]}}, "structure_relaxed_by_dft": {"cubic_cell_side_angstrom": 10.5, "positions_angstrom": {"Al": [[0.545, 4.375, 5.947], [2.884, 6.092, 3.637], [3.057, 6.786, 6.805], [0.551, 7.295, 9.102], [1.442, 3.872, 2.242], [9.303, 4.406, 8.521], [10.472, 9.51, 0.284], [10.285, 6.47, 3.515], [10.352, 9.984, 4.684], [2.924, 3.098, 4.784], [9.541, 1.589, 9.416]], "In": [[7.918, 7.483, 1.172], [5.694, 8.949, 6.335], [4.663, 7.379, 9.087], [4.213, 1.826, 7.902], [2.176, 0.702, 2.565]], "O": [[8.071, 5.554, 0.49], [10.139, 0.154, 6.271], [9.923, 0.756, 0.392], [4.987, 6.005, 0.176], [0.11, 5.387, 9.196], [1.788, 8.072, 6.37], [6.131, 2.803, 8.021], [0.695, 9.242, 9.075], [3.421, 0.895, 9.745], [3.831, 8.813, 10.385], [8.425, 0.523, 8.457], [1.303, 9.659, 1.449], [2.277, 6.899, 8.778], [7.444, 1.755, 5.171], [6.564, 0.451, 2.946], [4.005, 0.108, 1.748], [0.842, 2.271, 2.516], [4.428, 5.869, 7.652], [5.441, 0.498, 6.735], [9.723, 3.778, 6.934], [5.818, 3.342, 0.591], [2.615, 4.363, 3.539], [3.601, 1.733, 3.918], [2.323, 3.743, 0.752], [1.456, 7.062, 3.631], [1.326, 2.909, 5.455], [7.334, 9.635, 5.042], [5.883, 0.217, 10.491], [9.985, 5.511, 5.037], [6.83, 7.166, 5.853], [8.708, 9.012, 0.162], [1.535, 10.235, 4.274], [7.736, 5.124, 8.057], [3.528, 6.874, 2.159], [7.925, 2.687, 2.204], [8.642, 6.901, 2.981], [9.65, 7.564, 7.853], [9.188, 0.332, 3.606], [0.209, 5.117, 2.323], [3.303, 3.489, 8.862], [5.752, 5.549, 2.739], [8.782, 3.143, 9.616], [3.978, 8.403, 7.372], [0.579, 1.971, 8.678], [9.941, 8.262, 4.702], [3.799, 6.475, 5.065], [4.186, 3.187, 6.002], [0.38, 7.469, 0.393], [5.936, 7.998, 1.773], [2.667, 0.666, 6.976], [1.746, 5.417, 6.639], [6.518, 4.383, 5.321], [6.546, 8.334, 8.486], [4.322, 9.212, 4.556]], "Si": [[4.282, 10.367, 0.161], [5.074, 6.596, 1.691], [7.646, 0.478, 4.165]], "Zn": [[1.984, 2.332, 9.906], [5.732, 2.597, 4.955], [5.676, 6.011, 4.731], [0.889, 1.528, 6.802], [7.713, 6.994, 7.742], [7.209, 1.353, 7.143], [8.267, 4.541, 5.886], [6.48, 1.64, 1.36], [7.292, 9.793, 9.561], [2.139, 4.943, 8.565], [2.3, 9.437, 7.822], [5.466, 4.431, 7.095], [9.537, 1.727, 2.084], [9.712, 9.582, 7.753], [3.651, 0.381, 5.337], [6.908, 3.759, 9.552], [8.039, 7.901, 4.528], [2.425, 8.545, 4.594], [10.048, 5.562, 0.598], [7.184, 4.38, 1.827], [4.13, 4.077, 0.103], [2.25, 8.025, 1.065], [5.228, 9.554, 2.898], [0.119, 7.174, 6.185]]}}, "run_times": ["melt and quench on the learned potential PET-MAD-S 1.6 (with VASP's single points, to correct its pressure), 6 runs (97 to 104 atoms): 1,605 to 3,717 s each on 16 vCPUs (AMD EPYC, Intel Xeon).", "r²SCAN+rVV10 relaxation in VASP, 6 runs (97 to 104 atoms): 867 to 2,267 s each on 16 vCPUs (AMD EPYC, Intel Xeon).", "r²SCAN response to a field in VASP, 4 runs (97 to 104 atoms): 1,354 to 2,177 s each on 16 vCPUs (AMD EPYC, Intel Xeon).", "r²SCAN+rVV10 force constants in VASP, 4 runs (97 to 104 atoms): 1,262 to 1,993 s each on 16 vCPUs (AMD EPYC, Intel Xeon).", "r²SCAN+rVV10 elastic constants in VASP, 6 runs (97 to 104 atoms): 2,206 to 3,819 s each on 16 vCPUs (AMD EPYC, Intel Xeon).", "HSE06 levels in VASP, 4 runs (97 to 104 atoms): 223 to 281 s each on 16 vCPUs (AMD EPYC, Intel Xeon).", "r²SCAN optical spectrum in VASP, 4 runs (97 to 104 atoms): 1,254 to 1,785 s each on 16 vCPUs (AMD EPYC)."]}